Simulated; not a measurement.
{"material": "Al₃Sc(111) on SnO₂(101) (rutile structure)", "family": "metal films on ceramics with which they would react", "design": {"metal": "Al3Sc(111)", "substrate": "SnO2(101)"}, "interface": "Al₃Sc(111) on SnO₂(101) (rutile structure)", "metal_structure": "L1₂", "model": "A clean film on a clean face, at 0 K. It is strained to a common cell with at least six of its atoms to a layer, and never to a smaller one or a multiple of that, even where the two lattices match, so it usually meets the face at many different sites. The work of adhesion is the work to part them, or twice the metal's surface energy if that is less. The contact angle follows from it by the Young–Dupré equation.", "method": "r²SCAN+rVV10 with PAW at 450 eV, in the DFT code. The learned potential PET-MAD searched for the face's reconstruction and the film's placing, and DFT relaxed the lowest that it found, with the ceramic's lower half held and the film's outer layers rigid. There is no dipole correction. Each material's crystal and surface energy, and an insulator's band edges, were calculated once beforehand, and aren't among this design's timed runs.", "check_against_measurements": {"summary": "This method failed its check. On 45 pairs that would react, changes in the work of adhesion were 1.3 J/m² from those of liquid drops, mostly read at second hand, where 0.45 was allowed and predicting none gives 0.94. Under half of the large changes had the right sign. The drops' works were divided by 0.78, for temperature. A real drop lies on the products of its reaction, while this film lies on the unreacted crystal. The angle was not scored, and the height and any barrier are unchecked.", "properties": {}}, "warnings": ["A barrier below about 1 eV may be no barrier at all, since r²SCAN's Fermi level stops near its own conduction edge, which lies up to 0.8 eV below HSE06's.", "The film is perfectly ordered, and none of its elements is let gather at a face. Its contact angle is only formal."], "caution": "Some of these results are doubtful; see the notes after them.", "work_of_adhesion_J_per_m2": 2.57, "work_to_part_J_per_m2": 2.57, "work_to_part_before_sides_relax_J_per_m2": 4.39, "work_to_part_by_PET_MAD_J_per_m2": 2.35, "given_back_as_sides_relax_J_per_m2": {"film": 0.18, "ceramic": 1.64}, "contact_angle_degrees": 44, "metal_surface_energy_J_per_m2": 1.5, "ceramic_surface_energy_mean_of_both_faces_J_per_m2": 1.94, "first_layer_above_highest_ceramic_atom_angstrom": 1.01, "first_layer_to_nearest_ceramic_atom": {"Al–O": {"least_angstrom": 1.82, "mean_angstrom": 2.27, "film_atoms": 6, "film_atoms_near_the_least": 4, "near_means_within_angstrom": 0.35}, "Al–Sn": {"least_angstrom": 2.75, "mean_angstrom": 2.99, "film_atoms": 6, "film_atoms_near_the_least": 4, "near_means_within_angstrom": 0.35}, "Sc–O": {"least_angstrom": 2.05, "mean_angstrom": 2.09, "film_atoms": 2, "film_atoms_near_the_least": 2, "near_means_within_angstrom": 0.35}, "Sc–Sn": {"least_angstrom": 2.91, "mean_angstrom": 3.07, "film_atoms": 2, "film_atoms_near_the_least": 2, "near_means_within_angstrom": 0.35}}, "in_the_top_angstrom_of_a_cell_of_the_bare_face": "2 O and 2 Sn", "area_angstrom2": 54.3, "film_principal_strains": [-0.0081, -0.0501], "angle_as_laid_between_film_shortest_in_plane_bond_and_face_shortest_repeat_degrees": 31.1, "k_mesh": [5, 3, 1], "electron_barrier_with_HSE06_edges_eV": -0.21, "ceramic_HSE06_gap_on_its_mesh_eV": 2.92, "barrier_range_over_the_middle_atoms_eV": 0.5, "barrier_definition": "The bulk's HSE06 conduction edge, lined up on the electrostatic potential at the slab's middle atoms, less the slab's r²SCAN+rVV10 Fermi level. The range is the span of those atoms' line-ups. That span is between single sites of a thin, relaxed slab, and isn't the mean's error. In 173 test designs the innermost atoms alone moved the mean by at most about 0.25 eV.", "bulk_HSE06_and_r2SCAN_edges_seconds_on_16_CPUs": 33, "crystals": ["Al₃Sc is indexed in Pm-3m, with a = 4.079 Å, as DFT relaxed it. It started from the Materials Project's entry mp-2121, which PET-MAD relaxed first."], "structure_relaxed_by_PET_MAD": {"cell_angstrom": [[-5.723, 0.0, 0.0], [0.0, -9.492, 0.0], [0.0, 0.0, 29.646]], "elements": ["O", "O", "O", "O", "Sn", "Sn", "Sn", "Sn", "O", "O", "O", "O", "O", "O", "O", "O", "Sn", "Sn", "Sn", "Sn", "O", "O", "O", "O", "O", "O", "O", "O", "Sn", "Sn", "Sn", "Sn", "O", "O", "O", "O", "O", "O", "O", "O", "Sn", "Sn", "Sn", "Sn", "O", "O", "O", "O", "Al", "Al", "Al", "Al", "Al", "Al", "Sc", "Sc", "Al", "Al", "Al", "Al", "Al", "Al", "Sc", "Sc", "Al", "Al", "Al", "Al", "Al", "Al", "Sc", "Sc", "Al", "Al", "Al", "Al", "Al", "Al", "Sc", "Sc"], "positions_angstrom": [[-4.739, -1.494, 5.5], [-4.739, -6.24, 5.5], [-1.878, -0.881, 5.5], [-1.878, -5.627, 5.5], [-0.64, -2.191, 6.372], [-0.64, -6.936, 6.372], [-3.501, -4.93, 6.372], [-3.501, -0.184, 6.372], [-2.35, -3.282, 7.063], [-2.35, -8.028, 7.063], [-5.211, -3.838, 7.063], [-5.211, -8.584, 7.063], [-0.832, -1.454, 8.25], [-0.832, -6.2, 8.25], [-3.694, -0.92, 8.251], [-3.694, -5.666, 8.251], [-2.504, -2.419, 8.975], [-2.504, -7.165, 8.975], [-5.366, -4.701, 8.975], [-5.366, -9.447, 8.975], [-1.295, -3.824, 9.797], [-1.295, -8.57, 9.797], [-4.156, -3.295, 9.797], [-4.156, -8.041, 9.797], [-5.46, -0.873, 10.862], [-5.469, -5.626, 10.87], [-2.592, -1.517, 10.867], [-2.603, -6.249, 10.862], [-4.298, -2.378, 11.643], [-4.29, -7.135, 11.638], [-1.458, -4.72, 11.613], [-1.435, 0.001, 11.626], [-0.254, -3.266, 12.492], [-0.223, -8.038, 12.525], [-3.134, -3.857, 12.524], [-3.12, -8.645, 12.479], [-4.362, -1.54, 13.532], [-4.328, -6.304, 13.53], [-1.464, -0.863, 13.501], [-1.486, -5.534, 13.464], [-0.371, -2.346, 14.32], [-0.397, -6.995, 14.28], [-3.187, -4.808, 14.367], [-3.138, -9.57, 14.351], [-2.129, -3.096, 15.259], [-2.09, -7.872, 15.051], [-5.095, -4.001, 15.325], [-5.361, -8.578, 15.954], [-7.218, -12.38, 16.982], [-4.271, -17.142, 17.103], [-8.552, -10.052, 17.12], [-5.712, -14.749, 16.638], [-5.732, -10.108, 16.89], [-8.637, -14.885, 17.07], [-4.286, -12.414, 17.001], [-7.128, -17.159, 16.956], [-4.242, -14.04, 19.357], [-7.092, -9.287, 19.384], [-5.668, -11.66, 19.413], [-8.501, -16.4, 19.44], [-8.534, -11.663, 19.402], [-5.657, -16.419, 19.384], [-7.077, -14.027, 19.325], [-4.242, -9.298, 19.467], [-4.242, -10.883, 21.791], [-7.103, -15.629, 21.791], [-8.534, -13.256, 21.791], [-5.672, -18.002, 21.791], [-5.672, -13.256, 21.791], [-8.534, -18.002, 21.791], [-7.103, -10.883, 21.791], [-4.242, -15.629, 21.791], [-7.103, -12.465, 24.146], [-4.242, -17.211, 24.146], [-8.534, -10.092, 24.146], [-5.672, -14.838, 24.146], [-5.672, -10.092, 24.146], [-8.533, -14.838, 24.146], [-4.242, -12.465, 24.146], [-7.103, -17.211, 24.146]]}, "structure_relaxed_by_DFT": {"cell_angstrom": [[-5.723, 0.0, 0.0], [0.0, -9.492, 0.0], [0.0, 0.0, 29.646]], "elements": ["O", "O", "O", "O", "Sn", "Sn", "Sn", "Sn", "O", "O", "O", "O", "O", "O", "O", "O", "Sn", "Sn", "Sn", "Sn", "O", "O", "O", "O", "O", "O", "O", "O", "Sn", "Sn", "Sn", "Sn", "O", "O", "O", "O", "O", "O", "O", "O", "Sn", "Sn", "Sn", "Sn", "O", "O", "O", "O", "Al", "Al", "Al", "Al", "Al", "Al", "Sc", "Sc", "Al", "Al", "Al", "Al", "Al", "Al", "Sc", "Sc", "Al", "Al", "Al", "Al", "Al", "Al", "Sc", "Sc", "Al", "Al", "Al", "Al", "Al", "Al", "Sc", "Sc"], "positions_angstrom": [[-4.739, -1.494, 5.5], [-4.739, -6.24, 5.5], [-1.878, -0.881, 5.5], [-1.878, -5.627, 5.5], [-0.64, -2.191, 6.372], [-0.64, -6.936, 6.372], [-3.501, -4.93, 6.372], [-3.501, -0.184, 6.372], [-2.35, -3.282, 7.063], [-2.35, -8.028, 7.063], [-5.211, -3.838, 7.063], [-5.211, -8.584, 7.063], [-0.832, -1.454, 8.25], [-0.832, -6.2, 8.25], [-3.694, -0.92, 8.251], [-3.694, -5.666, 8.251], [-2.504, -2.419, 8.975], [-2.504, -7.165, 8.975], [-5.366, -4.701, 8.975], [-5.366, -9.447, 8.975], [-1.295, -3.824, 9.797], [-1.295, -8.57, 9.797], [-4.156, -3.295, 9.797], [-4.156, -8.041, 9.797], [-5.463, -0.883, 10.843], [-5.472, -5.638, 10.85], [-2.591, -1.506, 10.848], [-2.606, -6.235, 10.845], [-4.288, -2.374, 11.645], [-4.282, -7.136, 11.645], [-1.45, -4.721, 11.618], [-1.428, 0.005, 11.632], [-0.249, -3.267, 12.478], [-0.217, -8.04, 12.53], [-3.118, -3.841, 12.53], [-3.117, -8.645, 12.465], [-4.379, -1.508, 13.501], [-4.338, -6.271, 13.501], [-1.477, -0.878, 13.48], [-1.488, -5.55, 13.449], [-0.365, -2.334, 14.306], [-0.389, -6.983, 14.294], [-3.173, -4.825, 14.379], [-3.131, -9.576, 14.362], [-2.127, -3.058, 15.251], [-2.119, -7.846, 15.005], [-5.124, -4.006, 15.283], [-5.382, -8.585, 15.936], [-7.195, -12.379, 16.95], [-4.293, -17.165, 17.081], [-8.549, -10.048, 17.133], [-5.682, -14.757, 16.619], [-5.746, -10.102, 16.889], [-8.642, -14.894, 17.061], [-4.256, -12.407, 16.901], [-7.136, -17.169, 16.925], [-4.238, -14.044, 19.305], [-7.094, -9.304, 19.358], [-5.655, -11.676, 19.35], [-8.5, -16.425, 19.408], [-8.537, -11.683, 19.351], [-5.657, -16.424, 19.33], [-7.078, -14.049, 19.246], [-4.246, -9.31, 19.411], [-4.235, -10.891, 21.734], [-7.097, -15.637, 21.734], [-8.527, -13.264, 21.734], [-5.666, -18.01, 21.734], [-5.666, -13.264, 21.734], [-8.527, -18.01, 21.734], [-7.097, -10.891, 21.734], [-4.235, -15.637, 21.734], [-7.097, -12.473, 24.089], [-4.235, -17.219, 24.089], [-8.527, -10.1, 24.089], [-5.666, -14.846, 24.089], [-5.666, -10.1, 24.089], [-8.527, -14.846, 24.089], [-4.235, -12.473, 24.089], [-7.097, -17.219, 24.089]]}, "notes_on_the_results": {"known_limit": "The work to part is the strained film's, while the metal's surface energy is the unstrained one. The contact angle, the cap on the work of adhesion and any interface energy therefore mix the two, and may be biased where the strain changes the film's area by over 5%, as it does in this cell. The size of that bias wasn't calculated. The size of a negative barrier is unsure. Such a value says only that this method finds no barrier, with r²SCAN+rVV10's Fermi level above even HSE06's bulk conduction edge. Electrons can then enter the ceramic and bend its bands over 1 to 3 nm, so the value depends on the depth at which it's read, which here is the middle of a thin slab. On TiO₂ and titanates, and less so on NaTaO₃ and WO₃, a negative value may come more from the line-up than from bending, as it depends on which atoms place the edge. Which atoms place the edge correctly wasn't established.", "warnings": ["The ceramic's top, from which the height is taken, is at its highest O, and 0.82 Å above the bare face's. Of the atoms in its outer 1 Å, 3 of 4 O have risen by 0.13 to 0.82 Å, 2 of 4 Sn have risen by 0.11 to 0.13 Å and 1 of 4 O has sunk by 0.11 Å. The rest have kept their heights within 0.1 Å.", "By PET-MAD's energies of known phases, these two would react, by 1.20 eV an atom. This is their contact before any new phase has grown."]}, "run_times": ["search of a film's placings with PET-MAD (80 atoms): 125 s on 16 vCPUs (AMD EPYC).", "r²SCAN+rVV10 relaxation of a slab, 5 runs (32 to 80 atoms): 35 to 572 s each on 16 vCPUs (AMD EPYC, Intel Xeon).", "r²SCAN+rVV10 levels of a slab (80 atoms): 37 s on 16 vCPUs (AMD EPYC)."]}